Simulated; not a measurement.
{"formula": "Ba2CaLaS4", "space_group": "P2/m", "property": "Bader charges", "method": {"name": "r²SCAN+rVV10, with Bader's analysis of the density", "program": "our DFT code", "known_error": "In our tests on over 100 crystals, our DFT code's and VASP's mean charges of an element differed by 0.01 e in the median, and by about 0.3 e at most, in perchlorates, where our DFT code's match a calculation with all the electrons."}, "notes": ["A Bader charge is not an oxidation state: in a salt it's usually smaller, and in an alloy it also counts how the atoms share the space.", "Our own script averages the atoms' charges, and gives any maximum of the density on a bond between two like atoms of a non-metal or metalloid to those atoms.", "Electrons between the atoms, as in an electride, count as an atom's unless the density has a maximum there."], "structure": {"cell": {"a": 7.359, "b": 4.257, "c": 7.529, "beta": 109.1}, "sites": [["Ba", "1a", 0, 0, 0], ["Ba", "1e", 0.5, 0.5, 0], ["Ca", "1f", 0, 0.5, 0.5], ["La", "1g", 0.5, 0, 0.5], ["S", "2m", 0.2385, 0, 0.7213], ["S", "2n", 0.2559, 0.5, 0.2767]], "relaxed_in": "r²SCAN+rVV10", "starting_structure": "a calculated one from the Alexandria database"}, "values": {"mean_charges_e": {"Ba": 1.34, "Ca": 1.51, "La": 1.79, "S": -1.5}, "mean_basin_volumes_Å3": {"Ba": 27.2, "Ca": 14.1, "La": 22.2, "S": 33.0}}, "ground_state": {"method": "r²SCAN+rVV10", "program": "our DFT code", "energy_above_hull_meV_per_atom": 43, "magnetic_order": "none"}, "run_times": {"this_property": ["Our DFT code, r²SCAN+rVV10 single point with Bader charges (8 atoms, 384 k-points): 14 s on 16 vCPUs (AMD EPYC)."]}}